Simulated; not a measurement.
{"formula": "KIn2NpCl6", "space_group": "R3", "property": "refractive index and optical absorption", "method": {"name": "r²SCAN+rVV10 by independent particles, moved to HSE06's gap, without excitons, local fields, phonons or spin–orbit coupling", "program": "dft", "known_error": "We have no test on magnets, and in our tests on 54 other crystals with direct gaps over 1.2 eV, it missed the refractive index measured below the gap by 3% on average."}, "notes": ["In a magnet one shift for all transitions is crude, and those within an ion's own shell, which colour many such crystals, are missing. With Np, spin–orbit coupling could lower the edge by anything from almost nothing to about 1.2 eV, and no value from this spectrum is corrected for that. If p, d or f levels of Np form a band edge, spin–orbit coupling mixes them, which can brighten a weak or forbidden transition, though not one that parity forbids, and can shrink the spread between polarisations. r²SCAN+rVV10 misplaces the f levels of Np, so the transitions from or to them are unreliable.", "Spin–orbit coupling, which is left out, splits a partly filled f shell, and may change the gap and this spectrum markedly.", "The onsets share the error of HSE06's gap. We have no test on such magnets, and in our tests on four magnetic dioxides of actinides HSE06 missed the measured gap by 0.3 eV on average.", "Coordinates of k are in the reciprocal axes of the conventional cell.", "The remaining notes are on the crystal's structure and ground state.", "A partly filled 5f shell has several states in r²SCAN, and a calculation can end in one that is up to 0.1 eV per atom above the lowest, with another gap and another ranking of the magnetic orders.", "The ground state's moments on neptunium are the spins alone, without the orbital moments that spin–orbit coupling brings. The real moments on neptunium, and their order, may be quite different, or they may vanish.", "r²SCAN puts the filled 5f levels of neptunium too high and the empty ones too low, so the real gap may be much wider than r²SCAN's, as it was by 1.5 to 2 eV in our tests of three dioxides.", "r²SCAN+rVV10 can choose the wrong magnetic order, or give one to a crystal that really has none."], "caution": "Some of these results are doubtful; see the notes after them.", "values": {"refractive_index_at_long_wavelengths": 1.82, "electronic_permittivity": 3.31, "refractive_index_at_589_nm": 1.86, "refractive_index_at_589_nm_by_polarisation": {"across c": 1.86, "along c": 1.87}, "birefringence_at_long_wavelengths": 0.008, "birefringence_at_589_nm": 0.013, "abbe_number": 27, "onset_of_direct_absorption_at_1_per_μm_eV": 4.22, "onset_above_band_gap_eV": 0.68, "onset_of_direct_absorption_at_10_per_μm_eV": 5.03, "direct_absorption_at_589_nm_per_μm": 0, "efficiency_of_an_ideal_solar_cell_0.5_μm_thick_by_direct_absorption_percent": 0.2}, "structure": {"cell": {"a": 7.919, "c": 17.476}, "sites": [["K", "3a", 0, 0, 0], ["In", "3a", 0, 0, 0.2396], ["In", "3a", 0, 0, 0.7525], ["Np", "3a", 0, 0, 0.5205], ["Cl", "9b", 0.0075, 0.2614, 0.6277], ["Cl", "9b", 0.0752, 0.7442, 0.1152]], "relaxed_in": "r²SCAN+rVV10", "starting_structure": "a calculated one from the Alexandria database"}, "ground_state": {"method": "r²SCAN+rVV10", "program": "dft", "energy_above_hull_meV_per_atom": 80, "magnetic_order": "ferromagnetic", "kind_of_order_is_decided_in_this_method": false}, "notes_on_the_results": {"notes": ["Every transition is moved up by 1.67 eV, which makes the least direct gap 3.60 eV, as in HSE06. The band gap in HSE06 is 3.54 eV, and without phonons nothing is absorbed between the two.", "The transition across r²SCAN+rVV10's least direct gap, at the zone-boundary point k = (0.5, 0, 0.5), is forbidden or nearly so: its Kane energy 2|p|²/m is under 0.01 eV. The first transition at that point whose mean Kane energy is 1 eV or more lies 2.41 eV higher.", "Direct absorption that is under 1 per μm, but can still matter in a thick piece, begins at the least direct gap of 3.60 eV.", "Some polarisation reaches 1 per μm at 3.60 eV, but from 3.89 to 4.19 eV none does, and only at 4.39 eV do they all. By axis, it is first reached at 4.39 eV across c and 3.60 eV along c. In between, the strongest absorption falls back to 0.00 per μm, at 4.08 eV.", "Up to 11 eV, the mean ε₂, smoothed by 0.1 eV, has peaks of 1.0 at 5.2 eV, 4.4 at 6.1 eV and 4.9 at 7.6 eV.", "A weaker band lies below the main absorption, and the onset at 1 per μm may be either's.", "The remaining notes are on the crystal's structure and ground state.", "The crystal's relaxation moved far from the starting structure.", "The magnetic order is undecided, since the lowest states are too close to rank with confidence. The spins lie 7.4 Å or more apart and hardly couple, so they would be paramagnetic at all but the lowest temperatures."]}, "run_times": {"this_property": ["HSE06 single point with band energies, 2 runs (10 atoms, 3×3×3 k-mesh, bands at 5 k-points, spin-polarised): 2.3 to 4.5 min each on 16 vCPUs (Intel Xeon).", "PBEsol+U single point, 3 runs (10 atoms, 2×2×2 k-mesh, spin-polarised): 10 to 59 s each on 4 vCPUs (Intel Xeon), summing to 1.9 min.", "PBEsol+U search for the lowest filling of the orbitals (10 atoms, 2×2×2 k-mesh, spin-polarised, light settings): 2.5 min on 4 vCPUs (Intel Xeon).", "r²SCAN+rVV10 single point with independent-particle optics, 2 runs (10 atoms, 6×6×6 k-mesh, spin-polarised): 39 s (1 k-point for the optics, 32 empty bands) and 8.5 min (68 empty bands, k·p interpolation between the k-points) on 16 vCPUs.", "Together these used 4.5 vCPU-hours."]}}